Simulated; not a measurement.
{"formula": "C16H14BrCuN2O", "space_group": "P-1", "property": "electric field gradients and quadrupole couplings", "method": {"name": "r²SCAN+rVV10", "program": "dft", "known_error": "In our tests on 74 crystals, 83 quadrupole couplings of various elements lay typically 10% from the measured ones, and within 25% four times in five, though small ones can be far off."}, "notes": ["The gradients are for atoms at rest. Vzz is the tensor's principal value of largest size. A coupling is the size of eQVzz/h, for the isotope's tabulated quadrupole moment Q (Stone, IAEA, INDC(NDS)-0833, 2021). A site's number counts its element's sites in the structure's order.", "Our tests had no ²H, and no ¹⁴N in a molecule. Where water or a CH₃, NH₃ or NH₄ group turns, a measured coupling is an average, and can be far smaller.", "The remaining notes are on the crystal's structure and ground state.", "r²SCAN binds monovalent Cu in oxides too weakly against divalent Cu and the metal, by about 0.1 eV for each Cu atom in our test against measurement. So it makes Cu₂O unstable against CuO and Cu, though the real one is stable. r²SCAN binds monovalent Cu in halides too weakly against divalent Cu and the metal, by 0.3 to 0.5 eV for each Cu atom in our tests against measurement. So it makes the real CuCl, CuBr and CuI unstable, and halides with less Cu too stable.", "r²SCAN+rVV10 puts Cu's and Ag's filled d levels too high, so such a compound's gap is typically 0.6 to 1.1 eV too narrow, and can close."], "caution": "Some of these results are doubtful; see the notes after them.", "structure": {"cell": {"a": 8.474, "b": 9.137, "c": 10.123, "alpha": 90.68, "beta": 97.64, "gamma": 114.71}, "sites": [["N", "2i", 0.1562, 0.4238, 0.0158], ["N", "2i", 0.3008, 0.652, 0.7469], ["H", "2i", 0.0046, 0.3159, 0.1646], ["H", "2i", 0.0783, 0.7792, 1.0014], ["H", "2i", 0.0728, 0.0803, 0.8539], ["H", "2i", 0.0973, 0.1452, 0.6916], ["H", "2i", 0.1028, 0.2015, 0.0962], ["H", "2i", 0.1646, -0.0053, 0.7462], ["H", "2i", 0.1848, 0.8288, 0.3869], ["H", "2i", 0.2868, 0.0902, 0.5188], ["H", "2i", 0.3268, 0.8088, 0.1947], ["H", "2i", 0.3275, 0.4407, 0.2755], ["H", "2i", 0.3478, 0.1456, 0.0245], ["H", "2i", 0.3696, 0.3525, 0.6467], ["H", "2i", 0.4322, 0.9469, 0.8714], ["H", "2i", 0.4668, 0.6661, 0.544], ["Cu", "2i", 0.1033, 0.5335, 0.6109], ["C", "2i", 0.0391, 0.2823, 0.0724], ["C", "2i", 0.1328, 0.4609, 0.8871], ["C", "2i", 0.1591, 0.1075, 0.7777], ["C", "2i", 0.2897, 0.9355, 0.3588], ["C", "2i", 0.2946, 0.6067, 0.8679], ["C", "2i", 0.3216, 0.5326, 0.0811], ["C", "2i", 0.3394, 0.2351, 0.8296], ["C", "2i", 0.3473, 0.0825, 0.4327], ["C", "2i", 0.3694, 0.9246, 0.2496], ["C", "2i", 0.3972, 0.5301, 0.2098], ["C", "2i", 0.4108, 0.6493, 0.9945], ["C", "2i", 0.4189, 0.2357, 0.9597], ["C", "2i", 0.4329, 0.3522, 0.7471], ["C", "2i", 0.4409, 0.7912, 0.7146], ["C", "2i", 0.4838, 0.2188, 0.398], ["C", "2i", 0.4967, 0.9393, 0.7877], ["O", "2i", 0.0044, 0.391, 0.8006], ["Br", "2i", 0.0825, 0.3294, 0.4525]], "relaxed_in": "r²SCAN+rVV10", "starting_structure": "a measured one from the Crystallography Open Database"}, "values": {"sites": {"N1": {"Vzz_1e21_V_per_m2": -7.78, "asymmetry": 0.13, "isotope": "14N", "quadrupole_coupling_size_MHz": 3.85, "highest_NQR_line_MHz": 3.01}, "N2": {"Vzz_1e21_V_per_m2": -6.15, "asymmetry": 0.06, "isotope": "14N", "quadrupole_coupling_size_MHz": 3.04, "highest_NQR_line_MHz": 2.33}, "H1": {"Vzz_1e21_V_per_m2": 2.67, "asymmetry": 0.06, "isotope": "2H", "quadrupole_coupling_size_MHz": 0.184, "highest_NQR_line_MHz": 0.141}, "H2": {"Vzz_1e21_V_per_m2": 2.74, "asymmetry": 0.06, "isotope": "2H", "quadrupole_coupling_size_MHz": 0.189, "highest_NQR_line_MHz": 0.145}, "H3": {"Vzz_1e21_V_per_m2": 2.83, "asymmetry": 0.04, "isotope": "2H", "quadrupole_coupling_size_MHz": 0.196, "highest_NQR_line_MHz": 0.149}, "H4": {"Vzz_1e21_V_per_m2": 2.76, "asymmetry": 0.04, "isotope": "2H", "quadrupole_coupling_size_MHz": 0.191, "highest_NQR_line_MHz": 0.145}, "H5": {"Vzz_1e21_V_per_m2": 2.72, "asymmetry": 0.07, "isotope": "2H", "quadrupole_coupling_size_MHz": 0.188, "highest_NQR_line_MHz": 0.144}, "H6": {"Vzz_1e21_V_per_m2": 2.73, "asymmetry": 0.02, "isotope": "2H", "quadrupole_coupling_size_MHz": 0.189, "highest_NQR_line_MHz": 0.143}, "H7": {"Vzz_1e21_V_per_m2": 2.84, "asymmetry": 0.05, "isotope": "2H", "quadrupole_coupling_size_MHz": 0.197, "highest_NQR_line_MHz": 0.15}, "H8": {"Vzz_1e21_V_per_m2": 2.89, "asymmetry": 0.06, "isotope": "2H", "quadrupole_coupling_size_MHz": 0.2, "highest_NQR_line_MHz": 0.153}, "H9": {"Vzz_1e21_V_per_m2": 2.88, "asymmetry": 0.05, "isotope": "2H", "quadrupole_coupling_size_MHz": 0.199, "highest_NQR_line_MHz": 0.151}, "H10": {"Vzz_1e21_V_per_m2": 2.81, "asymmetry": 0.09, "isotope": "2H", "quadrupole_coupling_size_MHz": 0.194, "highest_NQR_line_MHz": 0.15}, "H11": {"Vzz_1e21_V_per_m2": 2.86, "asymmetry": 0.06, "isotope": "2H", "quadrupole_coupling_size_MHz": 0.197, "highest_NQR_line_MHz": 0.151}, "H12": {"Vzz_1e21_V_per_m2": 2.8, "asymmetry": 0.06, "isotope": "2H", "quadrupole_coupling_size_MHz": 0.193, "highest_NQR_line_MHz": 0.148}, "H13": {"Vzz_1e21_V_per_m2": 2.88, "asymmetry": 0.06, "isotope": "2H", "quadrupole_coupling_size_MHz": 0.199, "highest_NQR_line_MHz": 0.153}, "H14": {"Vzz_1e21_V_per_m2": 2.86, "asymmetry": 0.07, "isotope": "2H", "quadrupole_coupling_size_MHz": 0.197, "highest_NQR_line_MHz": 0.151}, "Cu": {"Vzz_1e21_V_per_m2": -5.06, "asymmetry": 0.39, "Vzz_axis": "towards a neighbouring N", "isotope": "63Cu", "quadrupole_coupling_size_MHz": 26.9, "highest_NQR_line_MHz": 13.8}, "C1": {"Vzz_1e21_V_per_m2": 3.38, "asymmetry": 0.15}, "C2": {"Vzz_1e21_V_per_m2": 2.9, "asymmetry": 0.64}, "C3": {"Vzz_1e21_V_per_m2": 0.81, "asymmetry": 0.7}, "C4": {"Vzz_1e21_V_per_m2": 3.36, "asymmetry": 0.06}, "C5": {"Vzz_1e21_V_per_m2": 2.06, "asymmetry": 0.42}, "C6": {"Vzz_1e21_V_per_m2": -3.0, "asymmetry": 0.12}, "C7": {"Vzz_1e21_V_per_m2": 2.59, "asymmetry": 0.23}, "C8": {"Vzz_1e21_V_per_m2": 3.12, "asymmetry": 0.12}, "C9": {"Vzz_1e21_V_per_m2": 3.21, "asymmetry": 0.08}, "C10": {"Vzz_1e21_V_per_m2": 2.37, "asymmetry": 0.24}, "C11": {"Vzz_1e21_V_per_m2": 1.39, "asymmetry": 0.83}, "C12": {"Vzz_1e21_V_per_m2": 2.66, "asymmetry": 0.21}, "C13": {"Vzz_1e21_V_per_m2": 3.15, "asymmetry": 0.01}, "C14": {"Vzz_1e21_V_per_m2": -2.73, "asymmetry": 0.24}, "C15": {"Vzz_1e21_V_per_m2": 2.65, "asymmetry": 0.3}, "C16": {"Vzz_1e21_V_per_m2": 2.36, "asymmetry": 0.36}, "O": {"Vzz_1e21_V_per_m2": -12.8, "asymmetry": 0.31, "isotope": "17O", "quadrupole_coupling_size_MHz": 7.91, "highest_NQR_line_MHz": 2.33}, "Br": {"Vzz_1e21_V_per_m2": 23.4, "asymmetry": 0.55, "isotope": "79Br", "quadrupole_coupling_size_MHz": 175, "highest_NQR_line_MHz": 91.8}}}, "ground_state": {"method": "r²SCAN+rVV10", "program": "dft", "energy_above_hull_meV_per_atom": 196, "magnetic_order": "none"}, "notes_on_the_results": {"notes": ["By Löwdin's projections, Cu's d orbitals hold 9.75 electrons, and dxy + dx²−y² − (dxz + dyz)/2 − dz² is +0.10, with z along the axis of Vzz. These counts move charge from anions to cations, so they compare only between sites with like neighbours, and to about 0.03 electron. A positive imbalance makes Vzz more positive, but uneven p orbitals, which aren't counted, often outweigh it.", "Where the asymmetry is near 1, Vzz's sign and axis say little."]}, "run_times": {"this_property": ["r²SCAN+rVV10 single point with electric field gradients (70 atoms, 60 k-points): 25 s on 16 vCPUs (AMD EPYC).", "r²SCAN+rVV10 single point (70 atoms, 60 k-points): 37 s on 16 vCPUs (AMD EPYC).", "Together these used 17 vCPU-minutes."]}}